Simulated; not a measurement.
{"formula": "Ba5As2PO", "space_group": "Cmc2_1", "property": "band gap", "method": {"name": "HSE06, without phonons or spin–orbit coupling", "program": "dft", "known_error": "We have no test on such magnets, and in our tests on 44 magnetic insulators of 3d metals HSE06 missed the measured gap by 0.7 eV on average."}, "notes": ["Whether the gap is direct is judged in the zone of the magnetic cell, which is twice as large as the crystal's primitive cell and folds its bands.", "The remaining notes are on the crystal's structure and ground state.", "r²SCAN+rVV10 can choose the wrong magnetic order, or give one to a crystal that really has none."], "caution": "The crystal's structure or ground state is in some doubt; see the notes after the results.", "values": {"band_gap_eV": 0.71, "gap_type": "indirect", "least_direct_gap_eV": 0.85, "sizes_of_the_largest_moments_within_atomic_spheres_μB": {"P": 0.28, "As": 0.23}}, "structure": {"cell": {"a": 4.954, "b": 18.6, "c": 12.238}, "sites": [["Ba", "4a", 0, 0.0436, 0], ["Ba", "4a", 0, 0.1457, 0.2877], ["Ba", "4a", 0, 0.1438, 0.6654], ["Ba", "4a", 0, 0.2398, 0.9667], ["Ba", "4a", 0, 0.4981, 0.2427], ["As", "4a", 0, 0.3294, 0.6107], ["As", "4a", 0, 0.4128, 0.9817], ["P", "4a", 0, 0.3373, 0.3484], ["O", "4a", 0, -0.0104, 0.7013]], "relaxed_in": "r²SCAN+rVV10", "starting_structure": "a calculated one from the Alexandria database"}, "ground_state": {"method": "r²SCAN+rVV10", "program": "dft", "energy_above_hull_meV_per_atom": 78, "band_gap_eV": 0.41, "magnetic_order": "antiferromagnetic"}, "notes_on_the_results": {"notes": ["The remaining notes are on the crystal's structure and ground state.", "The crystal's relaxation moved far from the starting structure."]}, "run_times": {"this_property": ["HSE06 single point with band energies (36 atoms, 4 k-points, bands at 9 k-points, spin-polarised): 3.7 min on 32 vCPUs (Intel Xeon)."]}}